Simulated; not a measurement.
{"step": "SiCl3CH2CHCH2* → SiCl2CH2CHCH2* + Cl*", "face": "NiSi(111)", "about": "Part of a network of reactions for the thermal atomic layer deposition of NiSi on itself. The slab was cut from the crystal at rev-vdW-DF2's lattice (a = 5.156, b = 3.364, c = 5.600 Å), and is 8.2 Å thick, with its lowest 57% of atoms held and Ni and Si outermost. In rev-vdW-DF2 it had the lowest surface energy, by only 1 to 3%, of 39 endings of 9 low-index faces that aren't polar, each in its smallest cell, at chemical potentials midway between those of the film's equilibria with its two neighbouring solids. In rev-vdW-DF2's tests of this slab with Cl, CO and an adatom, a finer k-mesh than the energies' moved an energy of adsorption by up to 0.01 eV (0.8%), a wider cell (where the site was the same) by 0.009 eV (0.7%), and more held layers by 0.03 eV (2.3%), where the percentages are of those energies' mean size.", "method": "Plane-wave PAW DFT in our DFT code. rev-vdW-DF2 made the structures and vibrations, from starts that learned potentials proposed, and r²SCAN+rVV10, optB88-vdW and RPBE are single points on those structures. optB88-vdW is close kin to rev-vdW-DF2, so their agreement shows little, and RPBE has no dispersion, so it binds large fragments too weakly. A star marks what is adsorbed. Each fragment is alone in its cell on a clean face, where a film that grows is crowded and rough. Energies are electronic, with no zero-point energy unless they say so. The slab is Ni42Si48, with its lowest 51 atoms held, in a cell of 1.16 nm² by 27.5 Å, with a dipole correction. Its k-mesh is 2×2 shifted for structures and 3×3 shifted for energies, which are extrapolated from a Gaussian smearing of 0.2 eV. Each energy had a search for lower electronic states. rev-vdW-DF2's also tested for a magnet, and the other methods have spin only where it found one. Wavenumbers are with the slab held still, so by the reduced mass the stretch of a bond to one of its atoms is too low, by up to about half where that atom is much the lighter. Reactants and products are each at their lowest found, and apart, from runs that aren't among those timed here. For a metal complex that any cycle doses, a whole silane, H2, O2, O3 and N2O, that is only among the forms in which it lands from the gas. Free molecules and solids were relaxed in rev-vdW-DF2 too, in cells and meshes of their own, and each method has one cutoff for them and the slab. Atoms count as bonded within 1.22 times the sum of their covalent radii plus 0.1 Å, and hollows of different stacking aren't told apart.", "search": "The learned potential PET-MAD began 18 scans and 40 guesses with the bonds half made, and refined the lowest, which it also tried at 24 other places. Another learned potential climbed from 32 copies of the lowest tops. DFT tried 2 of the lowest paths, and a lower one may exist. Moves between sites and conformers are taken to be faster than the step. One calculator jumped between all these structures, which is the likely cause of any warning on its trajectory's energy.", "known_errors": ["Against 15 barriers of small molecules on Ru, Rh, Ir and NiAl, derived from measurements (three are those of functionals that match molecular beams, one of them RPBE), the mean absolute error was 0.41 eV (46% of the mean size) in rev-vdW-DF2, 0.50 (55%) in r²SCAN+rVV10, 0.35 (39%) in optB88-vdW and 0.16 (18%) in RPBE. On average rev-vdW-DF2 put the 7 from the gas 0.56 eV (77%) too low, the 5 splittings on the surface 0.29 eV (31%) too low and the 3 recombinations 0.28 eV (22%) too high. In rev-vdW-DF2, 29 differences between them of over 0.2 eV (0.87 on average) were 58% off, and 86% had the right sign. So rev-vdW-DF2 missed our pass mark (0.2 eV and 25%, with differences under 50% off and 85% right in sign). RPBE met it. Trends between faces are barely tested. No measured case had a halogen, a precursor or a large ligand, or was on Mo or a silicide.", "A random 162 steps were searched again on PET-MAD alone, about three times as hard and from another seed. In rev-vdW-DF2 its top was over 0.1 eV lower (about 14% of a typical barrier) in 24, and that much higher in 11. Only 10 of the lower ones were converged saddles that lead to the products, and those were at most 0.5 eV lower.", "As a test of the program alone, VASP made r²SCAN+rVV10 single points on the same structures for 1099 steps of smaller fragments without spin. Its barriers differed from our DFT code's by a mean 0.004 eV (0.6% of their mean size), and by at most 0.03."], "outcome": "The top is a saddle that was converged on DFT's forces, with a negative curvature along its mode. DFT relaxations from its two sides gave the structures before and after it. Those could stop at 0.05 eV/Å, so either may be a shelf and no true minimum.", "top_above_the_reactants_eV": {"rev-vdW-DF2": 0.75, "r²SCAN+rVV10": 0.79, "optB88-vdW": 0.83, "RPBE": 1.11, "range": "0.36 eV, 41% of their mean size (0.08 eV without RPBE)"}, "top_above_the_free_molecule_eV": {"rev-vdW-DF2": -1.04, "r²SCAN+rVV10": -1.26, "optB88-vdW": -1.04, "RPBE": 0.54, "range": "1.80 eV, 186% of their mean size (0.22 eV without RPBE)", "signs": "differ, but only by RPBE's"}, "reaction_energy_eV": {"rev-vdW-DF2": -1.2, "r²SCAN+rVV10": -1.3, "optB88-vdW": -1.12, "RPBE": -0.91, "range": "0.39 eV, 34% of their mean size (0.18 eV without RPBE)", "signs": "agree"}, "rates": {"about": "By transition-state theory, at kT/h over the highest in free energy of the top and the two sides, with no tunnelling, diffusion or count of equivalent paths. Where two fragments meet, a constant is per site, and is to be multiplied by both coverages. The adsorbate's atoms vibrate harmonically on a rigid slab, with imaginary modes and those under 50 cm⁻¹ raised to that, which understates the entropy of what is loosely bound.", "°C": [200, 300, 400], "forward": {"rev-vdW-DF2_zero_point_change_to_the_top_eV": -0.03, "rev-vdW-DF2_prefactor_over_the_top_at_300_°C_per_s": "1.1e+12", "log10_rate_constant_per_s": {"rev-vdW-DF2": [4.3, 5.7, 6.7], "r²SCAN+rVV10": [4.0, 5.4, 6.4], "optB88-vdW": [3.5, 5.0, 6.1], "RPBE": [0.5, 2.5, 4.0], "range": [3.8, 3.2, 2.7], "range_without_RPBE": [0.8, 0.7, 0.6]}}, "backward": {"rev-vdW-DF2_zero_point_change_to_the_top_eV": -0.01, "rev-vdW-DF2_prefactor_over_the_top_at_300_°C_per_s": "2.2e+12", "log10_rate_constant_per_s": {"rev-vdW-DF2": [-8.4, -4.8, -2.2], "r²SCAN+rVV10": [-9.8, -5.9, -3.2], "optB88-vdW": [-8.3, -4.7, -2.2], "RPBE": [-9.1, -5.3, -2.7], "range": [1.5, 1.2, 1.0], "range_without_RPBE": [1.5, 1.2, 1.0]}}, "from_the_gas": {"about": "Of an ideal gas that is trapped at every collision, and then either leaves or takes this step, on 15 sites a nm².", "collisions_per_site_and_s_at_10_Pa": [6100.0, 5500.0, 5100.0], "log10_chance_per_collision": {"rev-vdW-DF2": [0.0, 0.0, -0.1], "r²SCAN+rVV10": [0.0, 0.0, 0.0], "optB88-vdW": [0.0, 0.0, -0.2], "RPBE": [-13.3, -12.2, -11.4], "range": [13.3, 12.2, 11.4], "range_without_RPBE": [0.0, 0.0, 0.2]}}}, "in_rev-vdW-DF2": {"apart": {"SiCl3CH2CHCH2*": "C to 1 Si (×2)", "SiCl2CH2CHCH2*": "C to 1 Si (×2); Si to 1 Ni", "Cl*": "Cl to 1 Si"}, "along_the_path": {"before": {"eV_against_the_top_on_the_structures_mesh": -0.49, "parting_Si9–Cl11_Å": 2.06, "bonded": "C to 1 Si (×2)"}, "top": {"eV_against_the_top_on_the_structures_mesh": 0.0, "parting_Si9–Cl11_Å": 2.27, "bonded": "C to 1 Si (×2); Cl to 1 Si"}, "after": {"eV_against_the_top_on_the_structures_mesh": -1.57, "parting_Si9–Cl11_Å": 3.35, "bonded": "C to 1 Si (×2); Si to 1 Ni; Cl to 1 Si"}}, "at_the_top": {"bonds_to_the_slab_Å": {"C1–Si(s)": [1.95], "C4–Si(s)": [1.93], "Cl11–Si(s)": [2.43]}, "own_bonds_Å": {"C1–C4": 1.54, "C4–C6": 1.52, "C6–Si9": 1.91, "Si9–Cl10": 2.06, "Si9–Cl11": 2.27, "Si9–Cl12": 2.08}, "bader_charge_e": -1.35, "bader_charges_e": {"C1": -0.62, "C4": -0.57, "C6": -0.64, "Si9": 2.5, "Cl10": -0.73, "Cl11": -0.67, "Cl12": -0.72}, "work_function_eV": {"clean": 4.92, "with_it": 4.64}, "largest_move_of_a_slab_atom_Å": 0.31, "wavenumbers_cm-1": "100i 31 61 69 107 120 154 173 179 198 230 273 338 391 442 463 529 552 667 693 741 936 980 1029 1036 1092 1149 1192 1259 1363 1378 2848 2884 2916 2962 2974", "structure_Å": "C1 0.00 0.00 1.61; H2 0.74 -0.20 2.40; H3 -0.88 -0.64 1.79; C4 -0.41 1.49 1.57; H5 0.49 2.10 1.74; C6 -1.48 1.86 2.59; H7 -1.14 1.62 3.62; H8 -2.42 1.32 2.42; Si9 -1.89 3.71 2.82; Cl10 -0.14 4.80 2.82; Cl11 -3.40 5.31 2.25; Cl12 -2.63 3.70 4.77; Si(s) 0.79 -0.52 -0.10; Si(s) -0.95 1.85 -0.24; Si(s) -2.97 5.64 -0.12"}}, "notes": ["SiCl3CH2CHCH2* is taken as it lands from the gas, with no full bond from its Si to the slab. A form with one may be much lower, and may be the one in which it lands on another face."], "run_times": ["a search for a fragment's poses with the learned potential PET-MAD (102 atoms): 1,274 s on 16 vCPUs (AMD EPYC).", "a search for a step's saddles with the learned potential PET-MAD (102 atoms): 1,890 s on 16 vCPUs (AMD EPYC).", "rev-vdW-DF2 search for a saddle and its ends in our DFT code, with the learned potential PET-MAD choosing the steps (102 atoms): 989 s on 16 vCPUs (AMD EPYC).", "rev-vdW-DF2 relaxation of a slab in our DFT code (90 atoms): 40 s on 16 vCPUs (AMD EPYC).", "rev-vdW-DF2 single point on a slab in our DFT code, with a search for lower electronic states, 3 runs (90 to 102 atoms): 25 to 362 s each on 16 vCPUs (AMD EPYC).", "r²SCAN+rVV10 single point on a slab in our DFT code, with a search for lower electronic states, 2 runs (90 to 102 atoms): 171 to 216 s each on 16 vCPUs (AMD EPYC).", "optB88-vdW single point on a slab in our DFT code, with a search for lower electronic states, 2 runs (90 to 102 atoms): 38 to 99 s each on 16 vCPUs (AMD EPYC).", "RPBE single point on a slab in our DFT code, with a search for lower electronic states, 2 runs (90 to 102 atoms): 40 to 71 s each on 16 vCPUs (AMD EPYC).", "searches for saddles and their ends with a learned potential, and not DFT (102 atoms): 26 s on one shared H100.", "rev-vdW-DF2 force constants of an adsorbate by finite differences in our DFT code, 2 runs (102 atoms): 747 to 876 s each on 16 vCPUs (AMD EPYC)."]}